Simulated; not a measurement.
{"formula": "LiGaV4O8", "space_group": "I-4", "property": "band gap", "method": {"name": "HSE06, without phonons or spin–orbit coupling", "program": "dft", "known_error": "In our tests on seven magnetic oxides of Ti or V, HSE06's gap was 0.9 to 2.2 eV wider than the measured one."}, "notes": ["Whether the gap is direct is judged in the zone of the magnetic cell, which is twice as large as the crystal's primitive cell and folds its bands.", "Excitations within a partly filled d shell can absorb light far below this gap.", "The remaining notes are on the crystal's structure and ground state.", "r²SCAN+U can choose the wrong magnetic order, or give one to a crystal that really has none.", "With a U, an order of the d orbitals can distort a crystal far more than it really does."], "structure": {"cell": {"a": 5.921, "c": 8.261}, "sites": [["Li", "2a", 0, 0, 0], ["Ga", "2c", 0, 0.5, 0.25], ["V", "8g", 0.0002, 0.2564, 0.6296], ["O", "8g", 0.0054, 0.2408, 0.3806], ["O", "8g", 0.009, 0.7306, 0.8646]], "relaxed_in": "r²SCAN+U (U = 1 eV on V)", "starting_structure": "a guess, made by putting other elements into another crystal's structure, and relaxing or resizing it with learned potentials"}, "values": {"band_gap_eV": 2.71, "gap_type": "indirect", "least_direct_gap_eV": 2.87, "sizes_of_the_largest_moments_within_atomic_spheres_μB": {"V": 1.47}}, "ground_state": {"method": "r²SCAN+U", "program": "dft", "energy_above_hull_meV_per_atom": 3, "band_gap_eV": 1.35, "magnetic_order": "antiferromagnetic"}, "notes_on_the_results": {"notes": ["The remaining notes are on the crystal's structure and ground state.", "The crystal's relaxation began in space group F-43m with 14 atoms in the primitive cell, and didn't keep that symmetry."]}, "run_times": {"this_property": ["HSE06 single point with band energies (28 atoms, 24 k-points, bands at 6 k-points, spin-polarised): 62 s on 16 vCPUs (Intel Xeon)."]}}